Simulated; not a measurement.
{"formula": "MgVF6", "space_group": "P-1", "property": "electronic permittivity and Born charges", "method": {"name": "HSE06 perturbation theory, with the ions held, on the structure from r²SCAN+U (U = 1 eV on V), in its magnetic order", "program": "dft", "known_error": "In our tests of HSE06 on 15 magnetic insulators, beside four in which it gave no value or didn't finish, the electronic permittivity was typically 6% from the measured one, and no crystal's mean error was much over 10%, except in two compounds of Eu, whose values were 20 and 51% too high."}, "notes": ["The indices and the reflectance, at normal incidence, hold well below the gap and above the vibrations, and the polarisability is by Clausius and Mossotti's relation. A single permittivity is a mean over directions, and the single index and the reflectance follow from the mean electronic permittivity. The principal indices are listed lowest first, and the birefringence is their spread.", "Tensors have x along a and y in the plane of a and b, and a Born tensor is that of the atom at its site's listed position, with a row for each direction of the field. An element's sites are numbered in the structure's order.", "The structure's stability wasn't tested in HSE06.", "The remaining notes are on the crystal's structure and ground state.", "In our tests on five chlorides and bromides, the gap in r²SCAN with a U was up to 1.5 eV too narrow. We have tested no fluoride, whose gap may be several eV too narrow.", "r²SCAN+U can choose the wrong magnetic order, or give one to a crystal that really has none.", "A U can give moments to a compound with one d electron that really has none, as it does the metal SrVO₃, and VO₂, whose ions really pair.", "With a U, an order of the d orbitals can distort a crystal far more than it really does."], "caution": "Some of these results are doubtful; see the notes after them.", "structure": {"cell": {"a": 5.068, "b": 5.091, "c": 5.312, "alpha": 62.1, "beta": 61.61, "gamma": 60.46}, "sites": [["Mg", "1a", 0, 0, 0], ["V", "1h", 0.5, 0.5, 0.5], ["F", "2i", 0.1528, 0.7409, 0.7437], ["F", "2i", 0.2662, 0.6446, 0.2533], ["F", "2i", 0.3612, 0.1617, 0.7358]], "relaxed_in": "r²SCAN+U (U = 1 eV on V)", "starting_structure": "a calculated one from the Materials Project"}, "values": {"electronic_permittivity": 2.25, "refractive_index": 1.5, "principal_refractive_indices": [1.495, 1.501, 1.507], "birefringence": 0.012, "reflectance_below_the_gap": 0.04, "electronic_polarisability_Å3_per_formula_unit": 7.03, "electronic_permittivity_tensor": [[2.25, 0, 0], [0, 2.24, -0.01], [0, -0.01, 2.26]], "born_charges_e": [{"site": "Mg", "mean": 2.48, "tensor": [[2.44, -0.34, -0.02], [0.35, 2.42, -0.03], [0.02, -0.02, 2.59]]}, {"site": "V", "mean": 4.31, "tensor": [[4.36, 0.23, 0.02], [-0.12, 4.26, -0.12], [0.04, -0.11, 4.3]]}, {"site": "F1", "mean": -1.12, "tensor": [[-0.67, 0.25, 0.16], [0.17, -1.53, -0.68], [0.13, -0.67, -1.16]]}, {"site": "F2", "mean": -1.14, "tensor": [[-1.54, 0.29, -0.71], [0.25, -0.72, 0.24], [-0.71, 0.24, -1.15]]}, {"site": "F3", "mean": -1.14, "tensor": [[-1.19, -0.48, 0.54], [-0.53, -1.09, 0.51], [0.54, 0.49, -1.13]]}]}, "ground_state": {"method": "r²SCAN+U", "program": "dft", "energy_above_hull_meV_per_atom": 0, "magnetic_order": "ferromagnetic", "kind_of_order_is_decided_in_this_method": false}, "notes_on_the_results": {"notes": ["Where the gap without exact exchange is narrow or closed, as it is here, HSE06's electronic permittivity can be far off.", "The remaining notes are on the crystal's structure and ground state.", "The crystal's relaxation began in space group R-3 with 8 atoms in the primitive cell, and didn't keep that symmetry.", "The magnetic order is undecided, since the lowest states are too close to rank with confidence.", "The gap depends on the order: in r²SCAN+U and on the same k-points, another state, with opposed spins and no net moment, has a gap that is 0.06 eV wider."]}, "run_times": {"this_property": ["HSE06 single point (8 atoms, 100 k-points, spin-polarised): 2.8 min on 16 vCPUs (AMD EPYC).", "HSE06 DFPT permittivity and Born charges with their ground state (8 atoms, 100 k-points, further k-points of its own for the field's response, spin-polarised): 4.4 min on 16 vCPUs (AMD EPYC).", "Together these used 1.9 vCPU-hours."]}}